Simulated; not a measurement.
{"formula": "CuMgSe2", "space_group": "P3m1", "property": "relaxed structure and formation energy", "method": {"name": "r²SCAN", "program": "dft", "known_error": "On compounds other than oxides and halides in our tests, it missed measured formation enthalpies by 0.06 eV per atom and volumes by 1.6% on average. Its competing phases and elements may have used any of our builds. Put on one zero, their energies agreed within 0.13 meV per atom in nine of ten, but about one magnetic run in fifty ended in another state."}, "notes": ["A learned potential took the relaxation's first steps, and DFT finished it. No distortion of lower symmetry was looked for, except any that an order of spins or orbitals brings, so the crystal may be unstable against one.", "The hull is built from a list of measured and predicted phases of these elements, in the same method. Most of those were relaxed by a learned potential and then loosely by DFT, which in a few left the potential's cell as it was.", "In our tests the cohesive energies of 22 transition metals missed by 0.4 eV per atom on average, and a compound carries its elements' errors in proportion.", "The states at the Fermi level are averaged over about 0.1 eV.", "A label such as Se1 counts that element's sites, in the structure's order.", "The formation energy is relative to fcc Cu, hcp Mg and trigonal Se.", "Our list of phases has no other structure of this formula, so none was compared."], "structure": {"cell": {"a": 3.998, "c": 6.722}, "sites": [["Cu", "1a", 0, 0, 0], ["Mg", "1b", "1/3", "2/3", 0.4945], ["Se", "1a", 0, 0, 0.6412], ["Se", "1b", "1/3", "2/3", 0.1074]], "relaxed_in": "r²SCAN", "before_relaxation": {"source": "a calculated one from the Open Quantum Materials Database", "space_group": "P3m1", "cell": {"a": 4.039, "c": 6.727}, "sites": [["Cu", "1a", 0, 0, 0], ["Mg", "1b", "1/3", "2/3", 0.4954], ["Se", "1a", 0, 0, 0.6382], ["Se", "1b", "1/3", "2/3", 0.1058]]}}, "values": {"formation_energy_eV_per_atom": -0.721, "energy_above_hull_meV_per_atom": 117, "cohesive_energy_eV_per_atom": 3.39, "band_gap_eV": 0.0, "states_at_fermi_level_per_eV_per_atom": 0.57, "unenhanced_sommerfeld_coefficient_mJ_per_K2_per_mol_of_atoms": 1.34, "density_g_per_cm3": 4.39, "volume_Å3_per_atom": 23.26, "magnetic_order": "none", "dimensions_of_bonding": 3, "is_polar": true, "nearest_neighbours_Å": {"Cu–Se": 2.41, "Mg–Se": 2.51}, "neighbours": {"Cu": "4 Se (1 at 2.41 and 3 at 2.42 Å) [CuSe₄ tetrahedron]", "Mg": "4 Se (3 at 2.51 and 1 at 2.60 Å) [MgSe₄ tetrahedron, angles 106 to 113°]", "Se1": "1 Cu at 2.41 Å and 3 Mg at 2.51 Å", "Se2": "3 Cu at 2.42 Å and 1 Mg at 2.60 Å"}, "shortest_distances_of_other_pairs_Å": {"Cu–Cu": 4.0, "Mg–Mg": 4.0}, "lowest_mixture_of_other_formulas": [{"formula": "CuSe", "space_group": "P-3m1", "share_of_atoms": 0.5, "formation_energy_eV_per_atom": -0.203, "structure_is_from": "our own calculations"}, {"formula": "MgSe", "space_group": "P6_3mc", "share_of_atoms": 0.5, "formation_energy_eV_per_atom": -1.473, "structure_is_from": "the Materials Project"}], "energy_above_that_mixture_meV_per_atom": 117}, "notes_on_the_results": {"notes": ["Through its 4 Se, Cu shares corners with 6 Cu (Cu–Se–Cu 111°) and 6 Mg. Through its 4 Se, Mg shares corners with 6 Cu and 6 Mg (Mg–Se–Mg 106°).", "The MgSe in the mixture lies 11 meV per atom below a measured form, which is in space group Fm-3m (COD 9008673).", "No lower state came from starting with parallel or opposed spins."]}, "run_times": {"relaxation_and_ground_state": ["The learned potential PET-MAD, first guess at the structure, which DFT may not use (4 atoms): 10 s on 4 vCPUs (AMD EPYC).", "r²SCAN single point, 8 runs: from 7 s (4 atoms, 450 k-points, light settings) to 19 s (4 atoms, 450 k-points, spin-polarised, light settings) on 4 vCPUs (Intel Xeon), summing to 1.7 min.", "r²SCAN single point, 2 runs (8 atoms, 288 k-points, spin-polarised, light settings): 17 to 22 s each on 16 vCPUs (Intel Xeon).", "r²SCAN relaxation (4 atoms, 450 k-points, 4 steps): 16 s on 4 vCPUs (Intel Xeon).", "r²SCAN relaxation (4 atoms, 2,890 k-points, 4 steps): 29 s on 16 vCPUs (Intel Xeon).", "r²SCAN single point with band energies (4 atoms, 576 k-points, bands at 320 k-points): 28 s on 4 vCPUs (Intel Xeon).", "Together these used 29 vCPU-minutes."]}}